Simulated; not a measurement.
{"compound": "Cr(C10H12O2)(CO)3", "formula": "C13H12CrO5", "g_per_mol": 300.2, "ligands_with_charges_guessed_from_their_bond_lengths": {"C10H12O2": "CC1(c2ccccc2)OCCO1, bound by 6 C", "CO": "[C-]#[O+], bound by 1 C"}, "crystal": "The start is a measured structure (at 173 K, Duke et al., 2010, doi:10.1107/S1600536810000759; COD 2225045). As it's used here, it's in P-1 and is made of molecules, with 2 C13H12CrO5 in a primitive cell.", "method": "Plane-wave PAW DFT in VASP 6.6.1, at 520 eV, without spin–orbit coupling. rev-vdW-DF2 relaxed the crystal, with its cell and in its starting symmetry unless a mode at Γ proved clearly unstable, and the free molecule. r²SCAN-D4, r²SCAN+rVV10 and, in all but the dearest crystals, PBE0-D4 are single points on those structures. The compound is taken to stay this crystal and to evaporate whole: melting, other crystal forms, the loss of a ligand and decomposition weren't calculated, so a value doesn't show that it can be sublimed. Each molecule is in a cube that keeps it over 9 Å from its images, with a dipole correction. The crystal's k-mesh is 2×2×2 for its energies, in a primitive cell of 7.1×7.1×13.8 Å. PBE0's exact exchange is cut off at 7 Å in both phases. No larger or smaller molecule was tried in the vapour. Every method shares rev-vdW-DF2's harmonic vibrations. The crystal has no thermal expansion or disorder, which overstates the entropy of sublimation and the pressure. The gas is ideal, with one conformer and any mirror image. Above its melting point the real pressure is the liquid's, which is lower. The vibrations come from finite differences, of 0.007 Å in the gas and 0.007 Å in the crystal, in a cell of 186 atoms at one k-point, with Phonopy and no dipole–dipole correction. Imaginary modes count as real, and none as under 8 cm⁻¹. By our own approximation, each group that can turn has a weak further spring, so that its entropy tends to a free rotor's and doesn't grow without limit.", "known_errors": ["In a check against measurements, rev-vdW-DF2 met our marks for enthalpies and temperatures, but missed our mark for changes between like compounds. They're mostly halides, carbonyls, cyclopentadienyls and β-diketonates, with no amide or alkoxide. Some vibrations, single points and gases' shapes were redone after its first scores.", "On 69 measured crystals the enthalpy's mean error was 13% in rev-vdW-DF2, 13% in r²SCAN-D4, 19% in r²SCAN+rVV10 and 11% in PBE0-D4, with biases of +8%, +3%, +17% and +3%. Part of that is the measurements', as two of one compound differ by 13% on average, in the 39 that have several. In rev-vdW-DF2 the change between 92 like pairs was off by 14 kJ/mol (81% of its mean size), with the right sign in 40 of the 53 changes of 10 kJ/mol or more.", "On 29, the kelvins at which a measured pressure is reached were off by 8%, 12%, 8% and 12%, in that order of methods, and the pressures by a mean 1.0, 1.6, 1.0 and 1.7 powers of ten. For the 16 metal-organics, hypothetical packings included, log10 of the calculated pressure over the measured one averaged +1.2, +1.9, +0.1 and +2.4, and 9 M(acac)3's entropies of sublimation were 12 to 20% too high, which r²SCAN+rVV10's high enthalpies offset.", "Hypothetical packings were off by 24% in 25 enthalpies and 15% in 6 temperatures, in rev-vdW-DF2. The worst temperature, ZrBr4's, was off by -44%.", "A second DFT program, our DFT code, repeated 44 early crystals' static energies on the same structures. It differed by a mean 1.5% in r²SCAN+rVV10, but was always lower in rev-vdW-DF2: by 4 to 7% for compounds with carbon, and by up to 18% for halides.", "In small crystals, 680 eV (six tested) or finer grids (five) moved the static energies by 0.6% at most. Another 3 Å on the least vacuum and the mesh's least repeat (eleven) moved them by up to 0.3%, or 2% in SbI3. A larger cell for the vibrations moved six crystals' entropies by up to 1.6%, and their lowest optical modes by up to 7%, but in 39 whose first cell had forces of over 0.04 eV/Å it moved the entropy by up to 6%, and in 17 of those a low mode by 10 to 58%. ", "For a random 30 early molecules of over 35 atoms, a longer search of the gas's shapes, from another seed, gained at most 0.6 kJ/mol (0.3% of the static energy). "], "spin": {"net_unpaired_electrons": "0", "about": "No other spin of the crystal's own molecule was calculated."}, "sublimation": [{"change": "Cr(C10H12O2)(CO)3, crystal → Cr(C10H12O2)(CO)3, gas", "static_energy_kJ_per_mol": {"rev-vdW-DF2": 121.9, "r²SCAN-D4": 114.9, "r²SCAN+rVV10": 129.8, "PBE0-D4": 111.1, "range": "18.7 kJ/mol, 16% of their mean size"}, "enthalpy_at_298_K_kJ_per_mol": {"rev-vdW-DF2": 115.6, "r²SCAN-D4": 108.6, "r²SCAN+rVV10": 123.5, "PBE0-D4": 104.8, "range": "18.7 kJ/mol, 17% of their mean size"}, "entropy_at_298_K_and_1_bar_J_per_mol_K": 233, "zero_point_change_kJ_per_mol": -5.2}], "vapour_pressure_over_the_crystal": {"°C": [25, 75, 125, 175], "log10_Pa": {"r²SCAN-D4": [-1.9, 0.8, 2.9, 4.4], "r²SCAN+rVV10": [-4.5, -1.4, 0.9, 2.7], "PBE0-D4": [-1.2, 1.4, 3.4, 4.9]}, "K_at_which_it_is_133_Pa_(1_Torr)": {"rev-vdW-DF2": 402, "r²SCAN-D4": 378, "r²SCAN+rVV10": 430, "PBE0-D4": 365, "range": "65 K, 17% of their mean size"}}, "parts_of_the_first_static_energy_kJ_per_mol": {"parting_the_rigid_molecules_in_rev-vdW-DF2": 129.2, "their_relaxing_in_the_gas_in_rev-vdW-DF2": -7.4, "the_D4_term_of_r²SCAN-D4": 63.7, "the_D4_term_of_PBE0-D4": 104.7}, "in_rev-vdW-DF2": {"mean_bonds_Å": {"measured": {"Cr–C": 2.096}, "relaxed_crystal": {"Cr–C": 2.091}, "gas": {"Cr–C": 2.083}}, "crystal": {"density_g_per_cm3": 1.64, "short_contacts_between_molecules_Å": {"O···H": 2.37, "C···H": 2.65, "O···C": 3.16, "Cr···O": 4.1}, "lowest_optical_modes_at_Γ_cm-1": "30 46 47 54 55 62 64 66 75 75 82 87", "space_group": "P-1", "hall_symbol": "-P 1", "cell_Å_and_degrees": [7.113, 7.143, 13.812, 76.134, 81.205, 63.324], "fractional_sites": "Cr 0.5565 0.5533 0.6786; O 0.6955 0.1588 0.5953; O 0.9604 0.2929 0.7819; O 0.7822 0.7190 0.5025; O 0.5374 0.9711 0.8388; O 0.6479 0.6265 0.9270; C 0.6388 0.3173 0.6254; C 0.8011 0.4027 0.7418; C 0.6929 0.6574 0.5720; C 0.2910 0.8851 0.9580; C 0.7615 0.8624 0.8165; C 0.8285 0.6743 0.9038; C 0.4689 0.8077 0.8798; C 0.2208 0.6361 0.6609; C 0.2876 0.4948 0.7539; C 0.2458 0.8267 0.6373; C 0.3732 0.5484 0.8228; C 0.3339 0.8799 0.7066; C 0.3954 0.7434 0.7998; H 0.2439 0.7562 0.9936; H 0.3487 0.9278 0.0152; H 0.1549 0.0247 0.9230; H 0.8302 0.9743 0.8135; H 0.7916 0.8115 0.7441; H 0.9647 0.5318 0.8851; H 0.8600 0.7173 0.9694; H 0.1585 0.5925 0.6066; H 0.2790 0.3417 0.7710; H 0.2041 0.9316 0.5647; H 0.4263 0.4395 0.8938; H 0.3573 0.0256 0.6868"}, "gas": {"Cr(C10H12O2)(CO)3": {"search": "The learned potential OrbMol-v2 relaxed 40 shaken starts, with any groups turned, and no other isomer tried. DFT relaxed the shape that it has in the crystal's start, and the potential's lowest. They ended within 0.3 kJ/mol. One ring was then turned halfway to its next atom and it was relaxed again, which gained under 0.3 kJ/mol, if anything.", "ligand_atoms_at_bonding_distance": "Cr has 9 C", "dipole_D": 5.03, "symmetry_within_0.3_Å": {"symmetry_number": 1, "is_chiral": true}, "lowest_modes_cm-1": "27 47 65 81 85 92 105 118 138 165 221 232", "structure_Å": "Cr -0.823 0.253 -0.694; O -3.418 -0.074 -2.169; O -1.309 -2.443 0.535; O 0.575 -1.154 -2.947; O 2.697 -0.480 0.788; O 1.088 -0.878 2.389; C -2.405 0.046 -1.594; C -1.120 -1.386 0.064; C 0.021 -0.604 -2.074; C 2.463 1.124 2.549; C 2.301 -1.862 0.675; C 1.703 -2.135 2.046; C 1.733 0.156 1.627; C -1.241 2.414 -0.637; C -1.586 1.856 0.625; C 0.053 2.231 -1.164; C -0.637 1.088 1.331; C 1.004 1.461 -0.440; C 0.677 0.899 0.812; H 1.745 1.627 3.212; H 3.189 0.565 3.155; H 2.994 1.884 1.957; H 3.203 -2.447 0.454; H 1.560 -1.990 -0.132; H 0.921 -2.906 2.041; H 2.482 -2.387 2.788; H -1.991 2.957 -1.212; H -2.598 1.964 1.013; H 0.305 2.625 -2.149; H -0.908 0.597 2.266; H 1.990 1.262 -0.863"}}}, "run_times": ["r²SCAN single point on a molecule, to choose its spin, in VASP (31 atoms): 67 s on 16 vCPUs (AMD EPYC).", "rev-vdW-DF2 relaxation of a crystal and its cell in VASP (62 atoms): 2,016 s on 16 vCPUs (AMD EPYC).", "rev-vdW-DF2 force constants of a crystal by finite differences in VASP, 4 runs (186 atoms): 6,018 to 6,588 s each on 16 vCPUs (AMD EPYC).", "phonons and free energies from the force constants, in Phonopy (62 atoms): 4 s on 4 vCPUs (AMD EPYC).", "single points on a crystal, up to r²SCAN+rVV10, in VASP (62 atoms): 577 s on 16 vCPUs (Intel Xeon).", "single points on a crystal, up to PBE0, in VASP (62 atoms): 3,002 s on 16 vCPUs (AMD EPYC).", "rev-vdW-DF2 single point on a molecule in its crystal's shape, in VASP (31 atoms): 144 s on 16 vCPUs (Intel Xeon).", "a search of a molecule's shapes, with the learned potential OrbMol-v2 (31 atoms): 136 s on 8 vCPUs (Intel Xeon).", "rev-vdW-DF2 relaxation of a molecule in VASP, 3 runs (31 atoms): 1,188 to 1,856 s each on 16 vCPUs (AMD EPYC).", "rev-vdW-DF2 force constants of a molecule by finite differences in VASP, 4 runs (31 atoms): 1,504 to 2,598 s each on 16 vCPUs (AMD EPYC).", "single points on a molecule, up to r²SCAN+rVV10, in VASP (31 atoms): 432 s on 16 vCPUs (Intel Xeon).", "single points on a molecule, up to PBE0, in VASP (31 atoms): 251 s on 16 vCPUs (AMD EPYC)."]}